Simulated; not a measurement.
{"formula": "C5H7Cl2N5O", "space_group": "Pnma", "property": "effective masses", "method": {"name": "r²SCAN+rVV10 without spin–orbit coupling or phonons, as the bare bands' conductivity masses, averaged over each edge's carriers at 300 K", "program": "The DFT code and BoltzTraP2 26.3.1"}, "notes": ["A carrier's mass is the harmonic mean over directions.", "The distance to the next band is the least at one k-point, among the states within 0.1 eV of the edge.", "Values are capped at 50 mₑ. A heavier mass is only rough, and the interpolation's noise can make it far too light.", "Coordinates of k are in the reciprocal axes of the conventional cell.", "The remaining notes are on the crystal's structure and ground state.", "In a crystal of molecules, the gap in r²SCAN+rVV10 was typically 35 to 45% narrower than by G₀W₀ in our tests."], "values": {"electron_mass_mₑ": 3.1, "electron_masses_by_direction_mₑ": {"along a": 1.4, "along b": 6.4, "along c": 16}, "electron_density_of_states_mass_mₑ": 7.1, "effective_density_of_conduction_states_at_300_K_per_cm3": 4.7e+20, "conduction_bottom_at": "near k = (0, 0.33, 0)", "distance_to_the_next_conduction_band_eV": 0.0, "hole_mass_mₑ": 4.2, "hole_masses_by_direction_mₑ": {"along b": 1.5, "along c": "over 50", "along a": "over 50"}, "hole_density_of_states_mass_mₑ": 9.2, "effective_density_of_valence_states_at_300_K_per_cm3": 7e+20, "valence_top_at": "near k = (0, 0, 0.33)", "distance_to_the_next_valence_band_eV": 0.0}, "structure": {"cell": {"a": 13.596, "b": 6.391, "c": 9.8}, "sites": [["C", "4c", 0.0568, 0.25, 0.1903], ["C", "4c", 0.0942, 0.25, 0.408], ["C", "4c", 0.1798, 0.25, 0.3342], ["C", "4c", 0.1806, 0.25, 0.6127], ["C", "4c", 0.2736, 0.25, 0.3982], ["H", "4c", 0.0136, 0.25, 0.098], ["H", "4c", 0.0291, 0.25, 0.6042], ["H", "4c", 0.1183, 0.25, 0.7988], ["H", "4c", 0.205, 0.25, 0.1193], ["H", "4c", 0.2482, 0.25, 0.8], ["H", "4c", 0.3313, 0.25, 0.5929], ["H", "4c", 0.4445, 0.25, 0.1597], ["O", "4c", 0.3542, 0.25, 0.3439], ["N", "4c", 0.0185, 0.25, 0.3174], ["N", "4c", 0.0925, 0.25, 0.5467], ["N", "4c", 0.1537, 0.25, 0.1988], ["N", "4c", 0.1836, 0.25, 0.7464], ["N", "4c", 0.2646, 0.25, 0.5401], ["Cl", "4c", 0.3284, 0.25, -0.0002], ["Cl", "4c", 0.4657, 0.25, 0.677]], "relaxed_in": "r²SCAN+rVV10", "starting_structure": "a measured one from the Crystallography Open Database"}, "ground_state": {"method": "r²SCAN+rVV10", "program": "dft", "energy_above_hull_meV_per_atom": 97, "magnetic_order": "none"}, "notes_on_the_results": {"notes": ["Holes, whose edge lies at a point near k = (0, 0, 0.33): 1.46 mₑ along b, 70 along c and 120 along a, with a harmonic mean of 4.24. Their density-of-states mass, with all bands and valleys, is 9.18 mₑ. At the edge's own wavevector, the next band lies 0.02 eV lower. Among the states within 0.1 eV of the edge, that vertical distance falls to zero."], "on_the_method": {"known_error": "We have no test on crystals of molecules or on bands as narrow as its electrons' and holes', whose masses depend strongly on the functional, and whose real carriers often hop as small polarons."}}, "run_times": {"this_property": ["r²SCAN+rVV10 single point with band energies, 7 runs (80 atoms, 12 k-points): from 16 s (bands at 2 k-points) to 3.4 min (bands at 320 k-points) on 16 vCPUs, summing to 9.8 min.", "BoltzTraP2, band interpolation and Boltzmann transport (80 atoms, 12 bands, 414 irreducible k-points): 7 s on 4 vCPUs (Intel Xeon).", "Together these used 2.6 vCPU-hours."]}}